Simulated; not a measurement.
{"formula": "BiCd2O2(AsO4)", "space_group": "Cmc2_1", "property": "Seebeck coefficient against doping and temperature", "of": {"carriers": "electrons"}, "method": {"name": "Boltzmann equation at a constant relaxation time, on r²SCAN's bands with spin–orbit coupling", "program": "The DFT code and BoltzTraP2 26.3.1", "known_error": "In our only tests with gaps over 1 eV in r²SCAN, on three oxides and TiCoSb, whose gaps reach 2.2 eV, it fell short of all 14 measured coefficients, typically by a third."}, "notes": ["BoltzTraP2 interpolated the bands from 146 k-points that symmetry leaves distinct, and misses further points near the edges by about 1 meV.", "Each mass is that of one parabolic band with as many electrons and the same conductivity or Seebeck coefficient.", "The values without an axis are for grains of all orientations side by side.", "While one sign of carrier conducts, the coefficient depends on how the relaxation time changes with energy, and not on its length. The second set of values has scattering in proportion to the density of states, which in doped crystals missed measurements by more, nearly always falling short, and sometimes had the wrong sign.", "The highest power factor is sought among the dopings of 10¹⁷ to 10²¹ per cm³ that give the coefficient the carriers' own sign, and leave the Fermi level within 0.5 eV of the gap.", "Doping only moves the Fermi level in the static crystal's bands, which is crude at 10²¹ per cm³. Phonon drag and polarons are left out, and whether the crystal can be so doped or so heated isn't calculated."], "values": {"net_doping_per_cm3": [1e+18, 1e+19, 1e+20, 1e+21], "seebeck_coefficient_microvolt_per_K": {"300 K": [-589, -391, -202, -44], "600 K": [-664, -465, -268, -78], "900 K": [-696, -498, -300, -101]}, "seebeck_coefficient_with_scattering_by_density_of_states_microvolt_per_K": {"300 K": [-529, -334, -162, -53], "600 K": [-642, -445, -254, -90], "900 K": [-694, -496, -301, -115]}, "seebeck_coefficient_by_axis_microvolt_per_K": {"a": {"300 K": [-594, -398, -216, -45], "600 K": [-674, -476, -279, -76], "900 K": [-701, -502, -303, -94]}, "b": {"300 K": [-562, -365, -174, -27], "600 K": [-630, -432, -236, -54], "900 K": [-664, -466, -268, -74]}, "c": {"300 K": [-595, -397, -208, -46], "600 K": [-669, -470, -273, -81], "900 K": [-701, -503, -304, -104]}}, "conductivity_over_relaxation_time_1e18_per_ohm_m_s": {"300 K": [0.024, 0.24, 2.4, 22], "600 K": [0.023, 0.23, 2.3, 22], "900 K": [0.022, 0.22, 2.2, 21]}, "conductivity_over_relaxation_time_by_axis_1e18_per_ohm_m_s": {"a": {"300 K": [0.0048, 0.048, 0.47, 5.4], "600 K": [0.005, 0.05, 0.51, 5.2], "900 K": [0.005, 0.05, 0.5, 4.9]}, "b": {"300 K": [0.013, 0.13, 1.2, 6.9], "600 K": [0.01, 0.1, 0.96, 6.4], "900 K": [0.0084, 0.084, 0.81, 5.9]}, "c": {"300 K": [0.054, 0.54, 5.5, 55], "600 K": [0.055, 0.55, 5.5, 54], "900 K": [0.054, 0.54, 5.4, 52]}}, "fermi_level_above_the_conduction_band_bottom_eV": {"300 K": [-0.11, -0.05, 0.02, 0.18], "600 K": [-0.27, -0.15, -0.03, 0.18], "900 K": [-0.46, -0.28, -0.09, 0.17]}, "conductivity_mass_in_electron_masses": {"300 K": [1.2, 1.2, 1.2, 1.3], "600 K": [1.2, 1.2, 1.2, 1.3], "900 K": [1.3, 1.3, 1.3, 1.3]}, "seebeck_mass_in_electron_masses": {"300 K": [2.1, 2.1, 2.1, 1.5], "600 K": [1.9, 1.9, 1.8, 1.3], "900 K": [1.6, 1.6, 1.6, 1.2]}, "highest_power_factor_over_relaxation_time_1e10_W_per_m_K2_s": {"300 K": 11, "600 K": 21, "900 K": 29}, "doping_at_that_power_factor_per_cm3": {"300 K": 2e+20, "600 K": 3e+20, "900 K": 4e+20}, "seebeck_coefficient_at_that_power_factor_microvolt_per_K": {"300 K": -145, "600 K": -169, "900 K": -177}, "gap_of_these_bands_eV": 2.86}, "structure": {"cell": {"a": 8.658, "b": 11.981, "c": 5.462}, "sites": [["Bi", "4a", 0, 0.0943, 0], ["Cd", "8b", 0.1961, 0.3961, 0.0049], ["As", "4a", 0, 0.3172, 0.5444], ["O", "4a", 0, 0.3212, 0.2327], ["O", "4a", 0, 0.444, 0.6856], ["O", "8b", 0.1544, 0.0021, 0.2596], ["O", "8b", 0.1609, 0.2537, 0.6526]], "relaxed_in": "r²SCAN", "starting_structure": "a calculated one from the Materials Project"}, "ground_state": {"method": "r²SCAN", "program": "dft", "energy_above_hull_meV_per_atom": 0, "magnetic_order": "none"}, "notes_on_the_results": {"notes": ["The bands have a gap of 2.86 eV, against a gap of 2.83 eV without spin–orbit coupling.", "Within 0.3 eV of their bottom, the conduction bands have minima at Γ (one valley).", "The remaining notes are on the crystal's structure and ground state.", "Without spin–orbit coupling, a wide gap in r²SCAN of an oxide of Bi is typically within about 10% of the measured edge of absorption."]}, "run_times": {"this_property": ["r²SCAN+SOC single point with band energies, 3 runs (20 atoms, 45 k-points): from 24 s (bands at 36 k-points) to 52 s (bands at 106 k-points) on 16 vCPUs (AMD EPYC), summing to 1.7 min.", "BoltzTraP2, band interpolation and Boltzmann transport (20 atoms, 26 bands, 146 irreducible k-points): 9 s on 4 vCPUs (Intel Xeon).", "BoltzTraP2, band interpolation and search for valleys (20 atoms, 26 bands, 146 irreducible k-points): 2 s on 4 vCPUs (Intel Xeon).", "Together these used 28 vCPU-minutes."]}}